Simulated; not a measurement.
{"film": "Rh", "face": "Rh(100)", "precursor": "Rh(acac)(cod)", "co_reactants": ["H2O"], "abbreviations": {"Hacac": "acetylacetone (enol), C5H8O2", "acac": "acetylacetonate, C5H7O2", "cod": "1,5-cyclooctadiene, C8H12"}, "about": "A calculated cycle of thermal atomic layer deposition (ALD), in growth on one face of the film itself, so it says nothing of nucleation on another material. Its values are calculated, and use a measurement only where they say so. The precursor and the process may never have been tried, and volatility wasn't calculated. * marks an adsorbed species, (g) a gas and (s) a solid. Formulas show which atoms are joined, and no multiple bonds.", "caveat": "In rev-vdW-DF2's tests of this slab with Cl, CO and an adatom, a finer k-mesh than the energies' moved an energy of adsorption by up to 0.01 eV (0.6%), a wider cell (where the site was the same) by 0.007 eV (0.4%), and more held layers by 0.02 eV (1.1%), where the percentages are of those energies' mean size.", "series": ["Thermal ALD on Rh(100) with H2O, in which the metal's precursor changes", "Thermal ALD on Rh(100) from Rh(acac)(cod), in which the co-reactant changes", "Thermal ALD from Rh(acac)(cod) and H2O, in which the film or its face changes"], "conditions": "Rh(acac)(cod) at 10 Pa for 2 s, then H2O at 100 Pa for 10 s, each followed by 5 s in vacuum.", "method": {"slab": "The slab was cut from the crystal at rev-vdW-DF2's lattice (a = 3.811 Å), and is 7.6 Å thick, with its lowest 60% of atoms held. In rev-vdW-DF2 its surface energy is 14% above that of the lowest face that was tried, (111).", "dft": "Plane-wave PAW DFT in our DFT code. Each adsorbed fragment and each step was calculated alone on a slab about 11 to 14 Å wide. Learned potentials proposed poses and paths, and rev-vdW-DF2 gave the structures and the adsorbates' harmonic vibrations. r²SCAN+rVV10, optB88-vdW and RPBE are single points on those. optB88-vdW is close kin to rev-vdW-DF2, so their agreement shows little. RPBE has no dispersion, and can leave a molecule unbound on those structures, which acts as a false barrier to its landing, so its kinetics means little for bulky precursors.", "network": "The steps were listed by rule: the loss of each ligand, the scissions of small fragments, chosen transfers of H and of ligands, and the ways to volatile products. A step outside that list may be faster. A metal complex or silane that any of our cycles doses is taken only in the pose in which it lands, even where a step makes it on the face. Some have a form that is lower by 0.2 to about 2 eV, so such a step can be far too slow. A larger ligand breaks down only by the one or two routes that a rough search with the learned potential PET-MAD found easiest, and takes H in one order. That choice matters: for one Ru precursor, adding other cycles' carbon fragments cut the growth 7 to 600 times, and the precursor's own deposition thousands of times.", "rates": "Harmonic transition-state theory, on the adsorbates' own modes less a saddle's lowest, with those under 50 cm⁻¹ raised to that, and ideal gases with their full entropy. There's no tunnelling, and equivalent paths count once. Diffusion and a molecule's landing in its adsorbed state are assumed to have no barrier. An atom joins or leaves a solid, with no barrier, as a bare adatom. On a flat face a lone one usually lies well above the solid, so the last ligand may leave more easily at a real step or island. A metal atom can also do so with one of the face's O, as at a kink, and in a further run with one halogen. Either can give etching, which may or may not be real. Where DFT's layers of a compound film's own elements, or of Al or Zn, gather into islands, atoms also pass straight between those and the solids, which can speed etching as well as growth, though a step's values are a lone adatom's. Other atoms first have to leave theirs.", "simulation": "Our own mean-field rate equations, with 15 sites a nm² and nothing fitted to measurements, ran from the clean face for up to 100 cycles. Residues can go on building up for thousands, so even a growth that isn't marked as still changing may later fall, or stop. By-products never return, one with a metal, Si or B but no C or H leaves no faster than its vapour pressure in that functional allows (where it isn't also a reactant, and the calculated solids and 100 Pa of O2 can make it up; RPBE's is often many powers of ten above the others', and can give false etching), and the face keeps its structure. In a cycle, residues stay on top and block the face, and a solid that their chemical potentials favour is only noted. The precursor was also run by itself, on the steps that all its cycles on this face share, and once more with its metal's carbides, nitrides, oxides and phosphides free to grow and one atomic layer of the film within reach. Any carbon of its own can also become graphite, with no barrier, in a third such run, and in no other. In those three its own O, and its N except on a nitride, are crowded as its other fragments are. No other solid has a surface of its own, so the model can miss the growth of an oxide that ends a real window. The cycles ended sooner only where they repeated exactly, or were very slow to integrate. Any others are marked as still changing if their deposit varied by over 5% plus 0.005 atoms a nm² in the last 30, unless they swing. A swing's mean can depend on the time steps. Bare foreign adatoms that are under 1e-20 a site name no solid, unless the face also holds islands of them, or bare carbon chains.", "crowding": "A fragment's binding weakens as in DFT's layers of it, or of one with the same two or more atoms other than H, and steeply beyond the densest, which a small cell can make too sharp for a large ligand. Any other, and NH3, is raised by the layer's spreading pressure times its van der Waals footprint, and if it's volatile by at most its binding. Any attraction in DFT's layers is left out, unless single atoms gather into islands. A gas with a calculated vapour pressure counts as volatile above 1e-4 Pa, a sharp switch that can itself start or stop the growth. Only this cycle's own layers lend their curves, so another cycle on this face may crowd the same fragment differently. A molecule that may lie on top of the layer takes almost no room, so one that evaporates slowly can pile up past a layer. A metal complex's saddle is raised as its reactants are, and any other by the mean of its two sides. There are no hydrogen bonds between unlike species, so NH3 and H2O are hindered too much. In 5678 of our rev-vdW-DF2 calculations of a fragment or a saddle in a layer of another, made after this rule was chosen, the mean rise was 0.52 eV, and 0.80 eV by this rule, whose mean error was 0.50 eV (77% of the rises' mean size). 40% of those layers were of O, CO, Cl or F, and 75% on pure metals. A full layer can jam, since a step's products need their whole size in it, which can give a false lack of growth. Growth can be very sensitive to those sizes: making one residue 7% smaller cut one cycle's a hundredfold, and giving fragments that differ only in H their own sizes, in place of one, moved some onsets by over 200 K, in several functionals alike. The model also assumes that H crowds only H, that bare metal atoms crowd only each other, that a co-reactant's own O, N, halogen, Si, B, Al or Zn species crowd only each other (but for O beside a halide or oxide precursor), and that all the rest crowd each other. In DFT's layers those groups do crowd each other. The assumption stands in for a real layer's defects and for reactions on top of it, so the groups' amounts can add up to more than a real face holds. One further run has a single group. Where a layer was calculated in two cells, and its lone fragment binds more strongly in the wider one than in the narrower, that gain is left out, as is any smaller repulsion."}, "checks_against_measurements": ["This model missed our pass mark against published processes (70% of each outcome right, and temperatures within 50 K, better than guessing their median and 75% in order). So did an earlier version, whose cases guided its changes. It ran at its own doses, on flat faces, and is fitted to no case, but wasn't built blind to any. Growth counted, self-limited or not, at any temperature that the paper tried, unless one foreign solid stayed favoured. The figures are rev-vdW-DF2's. Its new cases are too few for a pass. Of 6 processes that grew the metal, it grew it in 3, but all of those are just old cases with one more dose. In 6 that grew an oxide or a nitride, it grew no metal, but nothing else either. For 7 precursors, its temperatures of decomposition were a mean 219 K from the published ones (42% of the absolute temperature; +162 K with its sign), or 120 K (23%; +40 K) if their carbon can become graphite, against 85 K for guessing their median. Many of the published ones are only upper bounds, and one is disputed. On the old cases, which are no test of the changes, it grew the metal in 19 of the 24 that did (RPBE in 4, and rev-vdW-DF2 in 2 if every adsorbate crowds every other), and wrongly in 3 of the 11 that didn't. It was off by 78 K (16%; +58 K) in 18 lowest reported temperatures of growth, against 47 K for guessing, and by 267 K (50%; +255 K) in 8 of decomposition, or 126 K (24%; +37 K) with graphite, against 86 K. Temperatures outside 50 to 650 °C count as those ends, and without graphite 9 of the 15 precursors didn't decompose below 650 °C. Most of the processes that grew the metal burn the ligands of Ru, Rh or Ir, and none confirms the model's growth from a chloride, or of a silicide or an aluminide.", "The model also missed our pass mark on published processes for Co, Cu, Ni, Pt, W and four nitrides, with no silicide or aluminide among them. They were listed beforehand, but the model was then changed after runs on closely related cycles, and a few weren't calculated. In rev-vdW-DF2 it grew the metal in 13 of 15 that did (7 if every adsorbate crowds every other, and 4 in RPBE), though two of those were only a Cu precursor's own decomposition. The count stayed at 13 until more of nitrogen's steps were added, which made it 14, but that came after these results had been seen, so the gain is no test. It grew the metal in just 2 of 12 more that had been set aside as poorer tests. It grew a conducting nitride in 2 of 10 that did, and only from 450 °C. Of 28 that gave an oxide, another nitride or nothing, it wrongly grew the conductor in 11 (4 with that crowding), and nothing in 14. With O₂ or O₃ as the only co-reactant, all 12 processes of Co, Cu, Ni and W really gave oxides, but it gave the metal in 7. It was off by a mean 122 K (23% of the absolute temperature; +89 K with its sign) in 11 lowest reported temperatures of growth, most of all on the nitrides, against 79 K for guessing their median. In 11 temperatures of decomposition, many only bounds and none on Cu or Ni, it was off by 264 K (51%; +264 K), or 135 K (26%; +84 K) with graphite, against 66 K. Those figures count as 650 °C the 2 that didn't grow below that, and the 7 that didn't decompose (1 with graphite).", "Against the tabulated enthalpies of 26 whole reactions of 12 precursors (halides, carbonyls and RuO₄), for each molecule of precursor, the mean absolute error was 1.57 eV (47% of the mean size) in rev-vdW-DF2, 1.59 (47%) in r²SCAN+rVV10, 1.94 (57%) in optB88-vdW and 1.76 (52%) in RPBE. Every one was too far uphill in every method, so the methods' spread doesn't show this error. VASP repeated three of them in all but RPBE, and was a further 0.05 to 0.36 eV uphill (2% to 13% of the error). In rev-vdW-DF2, 93 differences between them of over 0.3 eV (5.1 on average) were 15% off, and 95% had the right sign. So rev-vdW-DF2 missed our pass mark (0.5 eV and 15%). For 3 that burn two precursors' ligands, the mean absolute error was 5.53 eV (8.9% of the mean size) in rev-vdW-DF2, 4.46 (7.1%) in r²SCAN+rVV10, 5.67 (9.1%) in optB88-vdW and 4.88 (7.8%) in RPBE. So rev-vdW-DF2 missed our pass mark (the same).", "Against 15 barriers of small molecules on Ru, Rh, Ir and NiAl, derived from measurements (three are those of functionals that match molecular beams, one of them RPBE), the mean absolute error was 0.41 eV (46% of the mean size) in rev-vdW-DF2, 0.50 (55%) in r²SCAN+rVV10, 0.35 (39%) in optB88-vdW and 0.16 (18%) in RPBE. On average rev-vdW-DF2 put the 7 from the gas 0.56 eV (77%) too low, the 5 splittings on the surface 0.29 eV (31%) too low and the 3 recombinations 0.28 eV (22%) too high. In rev-vdW-DF2, 29 differences between them of over 0.2 eV (0.87 on average) were 58% off, and 86% had the right sign. So rev-vdW-DF2 missed our pass mark (0.2 eV and 25%, with differences under 50% off and 85% right in sign). RPBE met it. Trends between faces are barely tested. No measured case had a halogen, a precursor or a large ligand, or was on Mo or a silicide.", "Against 9 binding energies of H, O and small molecules on Ru, Rh and Ir, derived from measurements, the mean absolute error was 0.33 eV (29% of the mean size) in rev-vdW-DF2, 0.49 (43%) in r²SCAN+rVV10, 0.33 (29%) in optB88-vdW and 0.29 (25%) in RPBE. In rev-vdW-DF2, all of them were too strong. RPBE's error is mostly that of NH₃ and two alkanes, which it binds too weakly or not at all. In rev-vdW-DF2, 7 differences between them of over 0.2 eV (0.61 on average) were 25% off, and 100% had the right sign. So rev-vdW-DF2 missed our pass mark (0.2 eV and 25%, with differences under 50% off and 85% right in sign). Trends between faces are barely tested. No measured case had a halogen, a precursor or a large ligand, or was on Mo or a compound."], "this_network": {"fragments": 102, "steps": {"with a saddle": 131, "with no saddle on their lowest proposed path": 1, "with an estimated top": 3}, "layers": 12}, "how_steps_are_given": "Each functional's list is the reaction energy and the barrier (electronic, in eV), and log10 of the rate constant per second at 200, 300 and 400 °C. All are for the bare face, and count from reactants that lie apart, so crowding changes them. A rate is the constant times each reactant's coverage, and a landing's is for one site at its dose's pressure. The bonds and the prefactor are rev-vdW-DF2's, and the prefactor goes with the electronic barrier at 300 °C. The lists of fastest steps rank only scissions, chosen transfers and desorption, and not additions or most other reverse steps, which may be faster.", "cycle": {"simulation": "rev-vdW-DF2's at 325 °C", "outcome": "self-limited growth", "its last cycle's balance for each Rh atom, to two figures, without traces but with side reactions, which an endless supply of gas can make huge": "Rh(acac)(cod)(g) + 24 H2O(g) → Rh(s) + 13 CO2(g) + 0.31 CO(g) + 33 H2(g)", "route": "One closed route along that cycle's net flows, for one unit of Rh. Others run beside it, so its net reaction needn't be the balance.", "net": {"reaction": "Rh(acac)(cod)(g) + 24 H2O(g) → Rh(s) + 13 CO2(g) + 67/2 H2(g)", "electronic energy, and free energy at 200, 300 and 400 °C with each gas at 1 bar, in eV": {"rev-vdW-DF2": [12.24, -5.2, -7.57, -10.04], "r²SCAN+rVV10": [15.06, -2.37, -4.74, -7.21], "optB88-vdW": [11.0, -6.43, -8.81, -11.27], "RPBE": [10.58, -6.85, -9.23, -11.69]}, "agreement": "The functionals agree on the sign at 300 °C, where they differ by up to 4.49 eV, or 59% of its mean size.", "by_other_methods": {"about": "Enthalpy at 298 K, partly from measurement. The gases and the solid's free atoms are in each method, in Gaussians, with rev-vdW-DF2's vibrations. The atoms condense by their elements' measured enthalpies of sublimation (CRC Handbook, 2000), and a compound forms from its elements in rev-vdW-DF2. It has no spin–orbit coupling, whose lowering of a heavy atom would put deposition further downhill. No rate or simulation uses it. Against the tabulated enthalpies of 12 reductions of gaseous halides and oxides by H₂, the mean absolute error was 0.46 eV (20% of the mean size) in ωB97M-V, 0.55 (23%) in ωB97M(2) and 0.35 (15%) in CCSD(T). So ωB97M-V missed our pass mark (0.5 eV and 15%). On the 26 reactions by which the slabs' methods were checked, the mean absolute error was 0.72 eV (21% of the mean size) in ωB97M-V, 0.85 (25%) in ωB97M(2) and 0.32 (9.4%) in CCSD(T). On the 3 that burn ligands, the mean absolute error was 1.68 eV (2.7% of the mean size) in ωB97M-V, 1.68 (2.7%) in ωB97M(2) and 0.32 (2.1%) in CCSD(T) (on the 1 that gave a value). No scored case had Rh or Ir.", "enthalpy_at_25_°C_eV": {"CCSD(T)": 10.75, "ωB97M-V": 10.51, "ωB97M(2)": 10.04}}}, "doses": [{"dose": "Rh(acac)(cod)", "sum": "Rh(acac)(cod)(g) + 2 O* → Rh(s) + CCCHCHCC* + 2 CO2(g) + 17/2 H2(g) + 5 C*", "steps": [{"step": "Rh(acac)(cod)(g) → Rh(acac)(cod)*", "rev-vdW-DF2": [-3.26, 0.0, 3.7, 3.6, 3.6], "r²SCAN+rVV10": [-4.0, 0.0, 3.7, 3.6, 3.6], "optB88-vdW": [-3.23, 0.0, 3.7, 3.6, 3.6], "RPBE": [0.02, 0.02, -2.8, -2.8, -2.7]}, {"step": "Rh(acac)(cod)* → Rh(CH3C(O)CHC(CH2)O)(cod)* + H*", "rev-vdW-DF2": [-0.3, 0.57, 8.0, 8.7, 9.3], "r²SCAN+rVV10": [-0.35, 0.49, 8.8, 9.4, 9.9], "optB88-vdW": [-0.28, 0.64, 7.2, 8.1, 8.7], "RPBE": [-0.33, 0.88, 4.7, 6.0, 7.0], "bonds_at_the_saddle": "C–H 1.48 Å", "log10_prefactor": 13.7}, {"step": "Rh(CH3C(O)CHC(CH2)O)(cod)* → Rh(cod)* + CH3C(O)CHC(CH2)O*", "rev-vdW-DF2": [-0.42, 0.41, 8.1, 8.9, 9.4], "r²SCAN+rVV10": [-0.43, 0.39, 8.3, 9.0, 9.6], "optB88-vdW": [-0.4, 0.42, 7.9, 8.7, 9.3], "RPBE": [-0.56, 0.48, 7.3, 8.2, 8.9], "bonds_at_the_saddle": "Rh–O 2.60 Å", "log10_prefactor": 12.4}, {"step": "Rh(cod)* → Rh(cyclo[CCH2CH2CHCHCH2CH2CH])* + H*", "rev-vdW-DF2": [-0.18, 0.39, 10.0, 10.3, 10.5], "r²SCAN+rVV10": [-0.38, 0.24, 11.6, 11.6, 11.7], "optB88-vdW": [0.01, 0.59, 7.9, 8.6, 9.1], "RPBE": [0.41, 0.97, 3.8, 5.2, 6.2], "bonds_at_the_saddle": "C–H 1.44 Å", "log10_prefactor": 13.7}, {"step": "Rh(cyclo[CCH2CH2CHCHCH2CH2CH])* → Rh* + cyclo[CCH2CH2CHCHCH2CH2CH]*", "rev-vdW-DF2": [0.19, 1.6, 3.7, 5.1], "r²SCAN+rVV10": [0.12, 1.14, 1.8, 3.9, 5.3], "optB88-vdW": [0.19, 1.1, 2.3, 4.3, 5.6], "RPBE": [0.47, 1.44, -1.3, 1.3, 3.1], "bonds_at_the_saddle": "Rh–C 2.63 Å", "log10_prefactor": 13.9}, {"step": "cyclo[CCH2CH2CHCHCH2CH2CH]* → cyclo[CCH2CH2CHCHCH2CHCH]* + H*", "rev-vdW-DF2": [-0.59, 0.08, 12.9, 12.9, 12.9], "r²SCAN+rVV10": [-0.67, 0.03, 13.0, 13.1, 13.1], "optB88-vdW": [-0.52, 0.16, 12.0, 12.2, 12.3], "RPBE": [-0.45, 0.19, 11.7, 11.9, 12.0], "bonds_at_the_saddle": "C–H 1.37 Å", "log10_prefactor": 13.6}, {"step": "cyclo[CCH2CH2CHCHCH2CHCH]* → cyclo[CCH2CH2CHCCH2CHCH]* + H*", "rev-vdW-DF2": [-0.23, 0.29, 11.1, 11.5, 11.7], "r²SCAN+rVV10": [-0.29, 0.28, 11.2, 11.5, 11.8], "optB88-vdW": [-0.19, 0.34, 10.6, 11.0, 11.4], "RPBE": [-0.14, 0.37, 10.3, 10.8, 11.2], "bonds_at_the_saddle": "C–H 1.59 Å", "log10_prefactor": 14.0}, {"step": "cyclo[CCH2CH2CHCCH2CHCH]* → cyclo[CCH2CHCHCCH2CHCH]* + H*", "rev-vdW-DF2": [-0.2, 0.37, 10.1, 10.6, 10.9], "r²SCAN+rVV10": [-0.26, 0.35, 10.3, 10.7, 11.0], "optB88-vdW": [-0.15, 0.45, 9.3, 9.9, 10.3], "RPBE": [0.0, 0.55, 8.2, 9.0, 9.5], "bonds_at_the_saddle": "C–H 1.39 Å", "log10_prefactor": 13.8}, {"step": "cyclo[CCH2CHCHCCH2CHCH]* → cyclo[CCH2CHCHCCHCHCH]* + H*", "rev-vdW-DF2": [-0.11, 0.54, 8.7, 9.5, 10.0], "r²SCAN+rVV10": [-0.18, 0.53, 8.9, 9.6, 10.1], "optB88-vdW": [-0.05, 0.62, 7.8, 8.7, 9.4], "RPBE": [-0.03, 0.63, 7.8, 8.7, 9.4], "bonds_at_the_saddle": "C–H 1.57 Å", "log10_prefactor": 14.2}, {"step": "cyclo[CCH2CHCHCCHCHCH]* → cyclo[CCHCHCHCCHCHCH]* + H*", "rev-vdW-DF2": [-0.14, 0.51, 9.0, 9.7, 10.2], "r²SCAN+rVV10": [-0.2, 0.5, 9.1, 9.8, 10.3], "optB88-vdW": [-0.08, 0.59, 8.1, 9.0, 9.6], "RPBE": [-0.05, 0.6, 8.0, 8.9, 9.5], "bonds_at_the_saddle": "C–H 1.55 Å", "log10_prefactor": 14.2}, {"step": "cyclo[CCHCHCHCCHCHCH]* → CHCHCCHCHCHCCH*", "rev-vdW-DF2": [-1.27, 0.71, 6.2, 7.5, 8.4], "r²SCAN+rVV10": [-1.43, 0.74, 5.9, 7.2, 8.1], "optB88-vdW": [-1.28, 0.74, 5.9, 7.2, 8.2], "RPBE": [-1.23, 0.77, 5.6, 7.0, 7.9], "bonds_at_the_saddle": "C–C 1.92 Å", "log10_prefactor": 13.8}, {"step": "CH3C(O)CHC(CH2)O* → CH2C(O)CHC(CH2)O* + H*", "rev-vdW-DF2": [-0.44, 0.26, 11.3, 11.6, 11.8], "r²SCAN+rVV10": [-0.57, 0.2, 12.0, 12.2, 12.3], "optB88-vdW": [-0.39, 0.34, 10.5, 10.9, 11.2], "RPBE": [-0.29, 0.38, 10.1, 10.6, 10.9], "bonds_at_the_saddle": "C–H 1.41 Å", "log10_prefactor": 13.9}, {"step": "CH2C(O)CHC(CH2)O* → CH2C(O)CHC(CH)O* + H*", "rev-vdW-DF2": [0.24, 0.77, 6.3, 7.6, 8.4], "r²SCAN+rVV10": [0.24, 0.81, 6.0, 7.2, 8.1], "optB88-vdW": [0.32, 0.86, 5.4, 6.8, 7.8], "RPBE": [0.25, 0.78, 6.3, 7.5, 8.4], "bonds_at_the_saddle": "C–H 1.61 Å", "log10_prefactor": 14.3}, {"step": "CHCHCCHCHCHCCH* → CHCHCCHCHCHCC* + H*", "rev-vdW-DF2": [0.21, 0.85, 5.4, 6.8, 7.8], "r²SCAN+rVV10": [0.11, 0.8, 5.8, 7.1, 8.1], "optB88-vdW": [0.27, 0.91, 4.7, 6.2, 7.3], "RPBE": [0.27, 0.9, 4.8, 6.3, 7.4], "bonds_at_the_saddle": "C–H 1.58 Å", "log10_prefactor": 14.2}, {"step": "CH2C(O)CHC(CH)O* → CH2C(O)CHC(C)O* + H*", "rev-vdW-DF2": [-0.04, 0.64, 8.2, 9.2, 9.9], "r²SCAN+rVV10": [-0.04, 0.69, 7.6, 8.7, 9.5], "optB88-vdW": [0.03, 0.71, 7.4, 8.6, 9.4], "RPBE": [-0.2, 0.48, 9.8, 10.6, 11.1], "bonds_at_the_saddle": "C–H 1.42 Å", "log10_prefactor": 14.8}, {"step": "CHCHCCHCHCHCC* → CHCCHCHCHCC* + CH*", "rev-vdW-DF2": [-0.53, 1.17, 2.0, 4.1, 5.5], "r²SCAN+rVV10": [-0.61, 1.2, 1.7, 3.8, 5.3], "optB88-vdW": [-0.42, 1.3, 0.6, 2.9, 4.5], "RPBE": [-0.49, 1.23, 1.3, 3.5, 5.0], "bonds_at_the_saddle": "C–C 1.65 Å", "log10_prefactor": 14.3}, {"step": "CH2C(O)CHC(C)O* → CH2C(O)CHCO* + C*", "rev-vdW-DF2": [-1.03, 0.89, 4.2, 5.8, 6.9], "r²SCAN+rVV10": [-1.3, 0.89, 4.2, 5.8, 6.9], "optB88-vdW": [-0.93, 0.95, 3.6, 5.3, 6.5], "RPBE": [-0.67, 1.0, 3.0, 4.8, 6.1], "bonds_at_the_saddle": "C–C 1.82 Å", "log10_prefactor": 13.6}, {"step": "CHCCHCHCHCC* → CCCHCHCHCC* + H*", "rev-vdW-DF2": [0.28, 0.92, 4.7, 6.2, 7.3], "r²SCAN+rVV10": [0.18, 0.88, 5.1, 6.5, 7.6], "optB88-vdW": [0.33, 0.98, 4.1, 5.7, 6.8], "RPBE": [0.34, 0.98, 4.1, 5.7, 6.9], "bonds_at_the_saddle": "C–H 1.58 Å", "log10_prefactor": 14.3}, {"step": "CCCHCHCHCC* → CCHCHCHCC* + C*", "rev-vdW-DF2": [-0.51, 1.48, -1.5, 1.2, 3.1], "r²SCAN+rVV10": [-0.55, 1.61, -2.9, 0.0, 2.1], "optB88-vdW": [-0.46, 1.43, -1.0, 1.6, 3.5], "RPBE": [-0.69, 1.08, 2.7, 4.7, 6.1], "bonds_at_the_saddle": "C–C 1.91 Å", "log10_prefactor": 14.2}, {"step": "CH2C(O)CHCO* → CHC(O)CHCO* + H*", "rev-vdW-DF2": [0.38, 0.96, 4.5, 6.1, 7.2], "r²SCAN+rVV10": [0.39, 1.02, 3.9, 5.6, 6.7], "optB88-vdW": [0.45, 1.05, 3.6, 5.3, 6.5], "RPBE": [0.35, 0.94, 4.8, 6.3, 7.3], "bonds_at_the_saddle": "C–H 1.59 Å", "log10_prefactor": 14.5}, {"step": "CHC(O)CHCO* → CC(O)CHCO* + H*", "rev-vdW-DF2": [0.04, 0.68, 7.7, 8.8, 9.6], "r²SCAN+rVV10": [0.02, 0.72, 7.3, 8.5, 9.3], "optB88-vdW": [0.1, 0.74, 7.0, 8.3, 9.1], "RPBE": [-0.12, 0.53, 9.3, 10.1, 10.7], "bonds_at_the_saddle": "C–H 1.46 Å", "log10_prefactor": 14.8}, {"step": "CC(O)CHCO* → OCCHCO* + C*", "rev-vdW-DF2": [-0.56, 0.8, 5.5, 7.0, 8.0], "r²SCAN+rVV10": [-0.67, 0.82, 5.3, 6.8, 7.9], "optB88-vdW": [-0.52, 0.84, 5.2, 6.7, 7.8], "RPBE": [-0.46, 0.9, 4.5, 6.1, 7.3], "bonds_at_the_saddle": "C–C 2.14 Å", "log10_prefactor": 14.0}, {"step": "CCHCHCHCC* → CCCHCHCC* + H*", "rev-vdW-DF2": [-0.16, 0.51, 8.7, 9.4, 9.9], "r²SCAN+rVV10": [-0.34, 0.38, 10.0, 10.5, 10.9], "optB88-vdW": [-0.03, 0.66, 7.1, 8.1, 8.8], "RPBE": [0.14, 0.81, 5.5, 6.7, 7.6], "bonds_at_the_saddle": "C–H 1.55 Å", "log10_prefactor": 13.9}, {"step": "OCCHCO* → CHCO* + CO*", "rev-vdW-DF2": [-0.97, 0.23, 11.4, 11.8, 12.1], "r²SCAN+rVV10": [-0.96, 0.31, 10.6, 11.2, 11.5], "optB88-vdW": [-0.96, 0.26, 11.1, 11.6, 11.9], "RPBE": [-1.18, 0.07, 13.0, 13.1, 13.1], "bonds_at_the_saddle": "C–C 1.78 Å", "log10_prefactor": 13.9}, {"step": "CHCO* → CO* + CH*", "rev-vdW-DF2": [-1.21, 0.3, 10.0, 10.5, 10.9], "r²SCAN+rVV10": [-1.34, 0.27, 10.3, 10.7, 11.1], "optB88-vdW": [-1.17, 0.36, 9.4, 10.0, 10.4], "RPBE": [-1.23, 0.3, 10.0, 10.5, 10.8], "bonds_at_the_saddle": "C–C 1.59 Å", "log10_prefactor": 13.1}, {"step": "CO* + O* → CO2*", "times": "2", "rev-vdW-DF2": [0.68, 0.94, 2.1, 3.9, 5.1], "r²SCAN+rVV10": [0.67, 1.07, 0.8, 2.8, 4.1], "optB88-vdW": [0.71, 0.95, 2.0, 3.8, 5.0], "RPBE": [0.76, 0.96, 2.0, 3.7, 5.0], "bonds_at_the_saddle": "O–C 1.75 Å", "log10_prefactor": 12.1}, {"step": "CO2* → CO2(g)", "times": "2", "rev-vdW-DF2": [0.43, 0.43, 11.8, 12.6, 13.1], "r²SCAN+rVV10": [0.75, 0.75, 8.4, 9.8, 10.7], "optB88-vdW": [0.4, 0.4, 12.2, 12.9, 13.1], "RPBE": [-0.47, 0.0, 13.0, 13.1, 13.1], "log10_prefactor": 16.4}, {"step": "CH* → C* + H*", "times": "2", "rev-vdW-DF2": [-0.2, 0.64, 7.6, 8.6, 9.3], "r²SCAN+rVV10": [-0.31, 0.61, 8.0, 9.0, 9.6], "optB88-vdW": [-0.14, 0.74, 6.7, 7.8, 8.7], "RPBE": [-0.11, 0.73, 6.7, 7.9, 8.7], "bonds_at_the_saddle": "C–H 1.39 Å", "log10_prefactor": 14.3}, {"step": "2 H* → H2*, with no saddle by assumption", "times": "17/2", "note": "Many starts of H2* fell apart as they relaxed on the learned potential PET-MAD, so the simulation lets it split and rejoin with no saddle, beside any path that has one. DFT didn't test that.", "reaction_energy_eV": {"rev-vdW-DF2": 0.99, "r²SCAN+rVV10": 1.2, "optB88-vdW": 0.89, "RPBE": 0.8}}, {"step": "H2* → H2(g)", "times": "17/2", "rev-vdW-DF2": [0.05, 0.05, 11.3, 11.2, 11.2], "r²SCAN+rVV10": [0.08, 0.08, 11.0, 11.0, 11.0], "optB88-vdW": [0.07, 0.07, 11.1, 11.1, 11.1], "RPBE": [-0.05, 0.0, 12.4, 12.1, 11.9], "log10_prefactor": 11.7}, {"step": "Rh* → Rh(s)", "reaction_energy_eV": {"rev-vdW-DF2": -0.83, "r²SCAN+rVV10": -0.84, "optB88-vdW": -0.76, "RPBE": -0.67}}]}, {"dose": "H2O", "sum": "CCCHCHCC* + 24 H2O(g) + 5 C* → 11 CO2(g) + 25 H2(g) + 2 O*", "steps": [{"step": "CCCHCHCC* → CCHCHCC* + C*", "rev-vdW-DF2": [-0.12, 1.32, 0.1, 2.5, 4.2], "r²SCAN+rVV10": [-0.11, 1.41, -0.8, 1.7, 3.5], "optB88-vdW": [-0.09, 1.33, 0.0, 2.4, 4.1], "RPBE": [-0.21, 1.23, 1.1, 3.3, 4.9], "bonds_at_the_saddle": "C–C 1.92 Å", "log10_prefactor": 14.1}, {"step": "CCHCHCC* → CCHCHC* + C*", "rev-vdW-DF2": [-1.08, 0.86, 3.5, 5.0, 6.1], "r²SCAN+rVV10": [-1.31, 0.79, 4.2, 5.6, 6.6], "optB88-vdW": [-0.9, 0.99, 2.1, 3.8, 5.1], "RPBE": [-0.89, 0.99, 2.1, 3.9, 5.1], "bonds_at_the_saddle": "C–C 1.81 Å", "log10_prefactor": 12.5}, {"step": "CCHCHC* → CHCHC* + C*", "rev-vdW-DF2": [0.09, 1.32, -0.6, 1.8, 3.5], "r²SCAN+rVV10": [-0.02, 1.3, -0.4, 1.9, 3.6], "optB88-vdW": [0.11, 1.35, -0.9, 1.6, 3.3], "RPBE": [0.13, 1.38, -1.2, 1.3, 3.0], "bonds_at_the_saddle": "C–C 1.78 Å", "log10_prefactor": 13.4}, {"step": "CHCHC* → C2H2* + C*", "rev-vdW-DF2": [-1.18, 0.28, 10.6, 11.0, 11.3], "r²SCAN+rVV10": [-1.29, 0.26, 10.9, 11.2, 11.5], "optB88-vdW": [-1.09, 0.41, 9.1, 9.8, 10.3], "RPBE": [-1.07, 0.4, 9.3, 10.0, 10.4], "bonds_at_the_saddle": "C–C 1.74 Å", "log10_prefactor": 13.5}, {"step": "C2H2* → CHC* + H*", "rev-vdW-DF2": [0.09, 0.79, 6.3, 7.5, 8.4], "r²SCAN+rVV10": [-0.01, 0.75, 6.7, 7.9, 8.7], "optB88-vdW": [0.17, 0.86, 5.4, 6.9, 7.9], "RPBE": [0.16, 0.84, 5.7, 7.1, 8.1], "bonds_at_the_saddle": "C–H 1.54 Å", "log10_prefactor": 14.5}, {"step": "H2O(g) → H2O*", "times": "24", "rev-vdW-DF2": [-0.52, 0.0, 5.3, 5.2, 5.2], "r²SCAN+rVV10": [-0.65, 0.0, 5.3, 5.2, 5.2], "optB88-vdW": [-0.53, 0.0, 5.3, 5.2, 5.2], "RPBE": [-0.12, 0.0, 4.3, 4.3, 4.4]}, {"step": "CHC* → CH* + C*", "rev-vdW-DF2": [-0.84, 1.13, 1.2, 3.2, 4.6], "r²SCAN+rVV10": [-0.97, 1.11, 1.4, 3.4, 4.8], "optB88-vdW": [-0.72, 1.21, 0.3, 2.5, 4.0], "RPBE": [-0.74, 1.21, 0.4, 2.5, 4.1], "bonds_at_the_saddle": "C–C 1.92 Å", "log10_prefactor": 13.1}, {"step": "2 H* → H2*, with no saddle by assumption", "times": "25", "values": "as above"}, {"step": "H2* → H2(g)", "times": "25", "values": "as above"}, {"step": "CO2* → CO2(g)", "times": "11", "values": "as above"}, {"step": "HCO* → CO* + H*", "rev-vdW-DF2": [-0.65, 0.51, 9.2, 10.0, 10.6], "r²SCAN+rVV10": [-0.66, 0.45, 9.8, 10.5, 11.0], "optB88-vdW": [-0.65, 0.56, 8.7, 9.6, 10.2], "RPBE": [-0.87, 0.5, 9.4, 10.1, 10.7], "bonds_at_the_saddle": "C–H 1.43 Å", "log10_prefactor": 14.5}, {"step": "H2O* + O* → 2 OH*", "times": "24", "rev-vdW-DF2": [-0.34, 0.0, 11.4, 11.2, 11.1], "r²SCAN+rVV10": [-0.41, 0.0, 11.3, 11.2, 11.0], "optB88-vdW": [-0.37, 0.0, 11.6, 11.4, 11.2], "RPBE": [-0.29, 0.0, 10.9, 10.8, 10.7], "bonds_at_the_saddle": "O–H 1.03 Å, H–O 1.56 Å", "log10_prefactor": 11.2}, {"step": "OH* → H* + O*", "times": "48", "rev-vdW-DF2": [0.03, 0.86, 5.6, 6.9, 7.8], "r²SCAN+rVV10": [-0.03, 0.95, 4.7, 6.1, 7.2], "optB88-vdW": [0.06, 0.92, 5.0, 6.4, 7.4], "RPBE": [0.17, 0.95, 4.6, 6.1, 7.1], "bonds_at_the_saddle": "O–H 1.44 Å", "log10_prefactor": 14.5}, {"step": "CH* + O* → HCO*", "rev-vdW-DF2": [0.21, 1.26, -1.2, 1.2, 2.8], "r²SCAN+rVV10": [0.3, 1.4, -2.7, -0.1, 1.8], "optB88-vdW": [0.15, 1.17, -0.3, 1.9, 3.5], "RPBE": [0.12, 1.18, -0.4, 1.9, 3.4], "bonds_at_the_saddle": "C–O 2.04 Å", "log10_prefactor": 12.2}, {"step": "C* + O* → CO*", "times": "10", "rev-vdW-DF2": [-0.24, 1.76, -6.1, -2.8, -0.5], "r²SCAN+rVV10": [-0.05, 1.95, -8.1, -4.5, -2.0], "optB88-vdW": [-0.37, 1.76, -6.1, -2.8, -0.5], "RPBE": [-0.64, 1.67, -5.1, -2.0, 0.2], "bonds_at_the_saddle": "C–O 1.87 Å", "log10_prefactor": 12.6}, {"step": "CO* + O* → CO2*", "times": "11", "values": "as above"}]}]}, "competing_reactions": {"fastest_steps_of_each_reactant_and_ligand": {"Rh(acac)(cod)*": [{"step": "Rh(acac)(cod)* → Rh(cyclo[CCH2CH2CHCHCH2CH2CH])(acac)* + H*", "rev-vdW-DF2": [-0.65, 0.1, 12.7, 12.8, 12.8], "r²SCAN+rVV10": [-0.77, 0.08, 13.0, 12.9, 12.9], "optB88-vdW": [-0.56, 0.17, 12.0, 12.2, 12.3], "RPBE": [-0.36, 0.21, 11.6, 11.8, 11.9], "bonds_at_the_saddle": "C–H 1.44 Å", "log10_prefactor": 13.6}, {"step": "Rh(acac)(cod)* → Rh(cyclo[CH2CH2CHCHCH2CHCHCH])(acac)* + H*", "rev-vdW-DF2": [-0.25, 0.5, 8.8, 9.5, 10.0], "r²SCAN+rVV10": [-0.38, 0.47, 9.1, 9.7, 10.2], "optB88-vdW": [-0.12, 0.6, 7.7, 8.6, 9.2], "RPBE": [0.14, 0.79, 5.8, 7.0, 7.9], "bonds_at_the_saddle": "C–H 1.50 Å", "log10_prefactor": 13.9}, {"step": "Rh(acac)(cod)* → Rh(CH3C(O)CHC(CH2)O)(cod)* + H*", "values": "as above"}, {"step": "Rh(acac)(cod)* → Rh(acac)(cod)(g)", "rev-vdW-DF2": [3.26, 3.26, -15.6, -9.4, -5.1], "r²SCAN+rVV10": [4.0, 4.0, -23.5, -15.9, -10.7], "optB88-vdW": [3.23, 3.23, -15.3, -9.2, -4.9], "RPBE": [-0.02, 0.0, 13.0, 13.1, 13.1], "log10_prefactor": 19.3}], "H2O*": [{"step": "H2O* + O* → 2 OH*", "values": "as above"}, {"step": "H2O* → H2O(g)", "rev-vdW-DF2": [0.52, 0.52, 9.7, 10.5, 11.0], "r²SCAN+rVV10": [0.65, 0.65, 8.3, 9.3, 10.0], "optB88-vdW": [0.53, 0.53, 9.6, 10.4, 10.9], "RPBE": [0.12, 0.12, 13.0, 13.1, 13.1], "log10_prefactor": 15.0}, {"step": "acac* + H2O* → Hacac* + OH*", "rev-vdW-DF2": [-0.34, 0.13, 10.4, 10.3, 10.3], "r²SCAN+rVV10": [-0.41, 0.08, 10.9, 10.7, 10.7], "optB88-vdW": [-0.33, 0.14, 10.2, 10.2, 10.2], "RPBE": [-0.12, 0.52, 6.2, 6.9, 7.4], "bonds_at_the_saddle": "O–H 1.21 Å, O–H 1.25 Å", "log10_prefactor": 11.4}], "acac*": [{"step": "acac* → CH3C(O)CHC(CH2)O* + H*", "rev-vdW-DF2": [-0.43, 0.29, 10.1, 10.4, 10.6], "r²SCAN+rVV10": [-0.61, 0.18, 11.2, 11.3, 11.4], "optB88-vdW": [-0.36, 0.39, 9.0, 9.5, 9.8], "RPBE": [-0.03, 0.65, 6.2, 7.2, 7.9], "bonds_at_the_saddle": "C–H 1.43 Å", "log10_prefactor": 12.9}, {"step": "acac* + H2O* → Hacac* + OH*", "values": "as above"}], "cod*": [{"step": "cod* → cyclo[CH2CH2CHCHCH2CHCHCH]* + H*", "rev-vdW-DF2": [-0.54, 0.13, 12.2, 12.3, 12.3], "r²SCAN+rVV10": [-0.64, 0.08, 12.7, 12.7, 12.7], "optB88-vdW": [-0.49, 0.21, 11.4, 11.6, 11.8], "RPBE": [-0.41, 0.23, 11.1, 11.4, 11.6], "bonds_at_the_saddle": "C–H 1.36 Å", "log10_prefactor": 13.4}, {"step": "cod* → cyclo[CCH2CH2CHCHCH2CH2CH]* + H*", "rev-vdW-DF2": [-0.37, 0.37, 10.5, 10.9, 11.1], "r²SCAN+rVV10": [-0.52, 0.25, 11.7, 11.9, 12.0], "optB88-vdW": [-0.24, 0.53, 8.7, 9.4, 9.9], "RPBE": [-0.18, 0.58, 8.2, 9.0, 9.5], "bonds_at_the_saddle": "C–H 1.48 Å", "log10_prefactor": 14.1}, {"step": "cod* → cod(g)", "rev-vdW-DF2": [2.36, 2.36, -7.3, -2.9, 0.2], "r²SCAN+rVV10": [2.82, 2.82, -12.2, -6.9, -3.2], "optB88-vdW": [2.28, 2.28, -6.4, -2.1, 0.9], "RPBE": [0.3, 0.3, 13.0, 13.1, 13.1], "log10_prefactor": 17.9}]}, "the_precursor_alone": {"about": "One dose and purge of the precursor on the clean face at 400 °C, in rev-vdW-DF2's simulation.", "gases_given_off_less_taken_up_per_nm2": {"H2(g)": 8.9, "CO(g)": 2.0, "Rh(acac)(cod)(g)": -1.0}, "left_on_each_nm2": {"C*": 6.4, "CCCHCHCC*": 0.74, "CCHCHCC*": 0.068}, "one_of_its_routes": "Rh(acac)(cod)(g) → Rh(s) + CCCHCHCC* + 2 CO(g) + 17/2 H2(g) + 5 C*", "steps": [{"step": "Rh(acac)(cod)(g) → Rh(acac)(cod)*", "values": "as above"}, {"step": "Rh(acac)(cod)* → Rh(cod)* + acac*", "rev-vdW-DF2": [-0.29, 0.53, 7.5, 8.6, 9.3], "r²SCAN+rVV10": [-0.17, 0.67, 6.0, 7.3, 8.2], "optB88-vdW": [-0.32, 0.43, 8.6, 9.5, 10.1], "RPBE": [-0.85, 0.0, 13.0, 13.1, 13.1], "bonds_at_the_saddle": "Rh–O 3.32 Å", "log10_prefactor": 13.2}, {"step": "Rh(cod)* → Rh(cyclo[CCH2CH2CHCHCH2CH2CH])* + H*", "values": "as above"}, {"step": "Rh(cyclo[CCH2CH2CHCHCH2CH2CH])* → Rh* + cyclo[CCH2CH2CHCHCH2CH2CH]*", "values": "as above"}, {"step": "cyclo[CCH2CH2CHCHCH2CH2CH]* → cyclo[CCH2CH2CHCHCH2CHCH]* + H*", "values": "as above"}, {"step": "cyclo[CCH2CH2CHCHCH2CHCH]* → cyclo[CCH2CH2CHCCH2CHCH]* + H*", "values": "as above"}, {"step": "cyclo[CCH2CH2CHCCH2CHCH]* → cyclo[CCH2CHCHCCH2CHCH]* + H*", "values": "as above"}, {"step": "cyclo[CCH2CHCHCCH2CHCH]* → cyclo[CCH2CHCHCCHCHCH]* + H*", "values": "as above"}, {"step": "cyclo[CCH2CHCHCCHCHCH]* → cyclo[CCHCHCHCCHCHCH]* + H*", "values": "as above"}, {"step": "cyclo[CCHCHCHCCHCHCH]* → CHCHCCHCHCHCCH*", "values": "as above"}, {"step": "acac* → CH3C(O)CHC(CH2)O* + H*", "values": "as above"}, {"step": "CH3C(O)CHC(CH2)O* → CH2C(O)CHC(CH2)O* + H*", "values": "as above"}, {"step": "CH2C(O)CHC(CH2)O* → CH2C(O)CHC(CH)O* + H*", "values": "as above"}, {"step": "CHCHCCHCHCHCCH* → CHCHCCHCHCHCC* + H*", "values": "as above"}, {"step": "CH2C(O)CHC(CH)O* → CH2C(O)CHC(C)O* + H*", "values": "as above"}, {"step": "CHCHCCHCHCHCC* → CHCCHCHCHCC* + CH*", "values": "as above"}, {"step": "CH2C(O)CHC(C)O* → CH2C(O)CHCO* + C*", "values": "as above"}, {"step": "CHCCHCHCHCC* → CCCHCHCHCC* + H*", "values": "as above"}, {"step": "CCCHCHCHCC* → CCHCHCHCC* + C*", "values": "as above"}, {"step": "CH2C(O)CHCO* → CHC(O)CHCO* + H*", "values": "as above"}, {"step": "CHC(O)CHCO* → CC(O)CHCO* + H*", "values": "as above"}, {"step": "CC(O)CHCO* → OCCHCO* + C*", "values": "as above"}, {"step": "CCHCHCHCC* → CCCHCHCC* + H*", "values": "as above"}, {"step": "OCCHCO* → CHCO* + CO*", "values": "as above"}, {"step": "CHCO* → CO* + CH*", "values": "as above"}, {"step": "CO* → CO(g)", "times": "2", "rev-vdW-DF2": [2.12, 2.12, -6.1, -2.3, 0.3], "r²SCAN+rVV10": [2.33, 2.33, -8.4, -4.2, -1.3], "optB88-vdW": [2.06, 2.06, -5.5, -1.8, 0.7], "RPBE": [1.66, 1.66, -1.3, 1.7, 3.7], "log10_prefactor": 16.3}, {"step": "CH* → C* + H*", "times": "2", "values": "as above"}, {"step": "2 H* → H2*, with no saddle by assumption", "times": "17/2", "values": "as above"}, {"step": "H2* → H2(g)", "times": "17/2", "values": "as above"}, {"step": "Rh* → Rh(s)", "values": "as above"}]}, "by_thermodynamics": {"about": "Each reactant's most favourable overall reaction by itself or with the film, whatever its rate, among the calculated solids and this network's gases, by rev-vdW-DF2's free energy at 300 °C.", "Rh(acac)(cod)": {"reaction": "Rh(acac)(cod)(g) → Rh(s) + 29/4 C(s) + CO2(g) + 19/4 CH4(g)", "electronic energy, and free energy at 200, 300 and 400 °C with each gas at 1 bar, in eV": {"rev-vdW-DF2": [-4.42, -7.87, -8.51, -9.13], "r²SCAN+rVV10": [-4.42, -7.87, -8.51, -9.14], "optB88-vdW": [-4.48, -7.93, -8.57, -9.19], "RPBE": [-4.36, -7.81, -8.45, -9.07]}, "agreement": "The functionals agree on the sign at 300 °C, where they differ by up to 0.12 eV, or 1% of its mean size."}, "H2O": "none"}, "decomposition_in_the_gas": {"method": "Single points in Gaussian bases in our DFT code, on PBE0-D3(BJ) structures, for the single steps that a search with the learned potential OrbMol-v2 found likeliest. Saddles have transition-state theory's rates, and bonds that break without one a ceiling, from rejoining at every collision. The rates are for 10 Pa of the vapour in 100 Pa of N2, and are forward ones alone, so less is lost where the products rejoin. Surfaces, chains and routes of several steps aren't counted, and can be far faster. Against 5 measured rates of silanes' and aluminium alkyls' eliminations at high pressure, the rates were off by a mean factor of 18.1 in ωB97M-V, 19.8 in PBE0-D3(BJ) and 86.0 in r²SCAN-D4. As free-energy barriers, in ωB97M-V, 8 differences between them of over 0.2 eV (0.68 on average) were 29% off, and 100% had the right sign. So ωB97M-V missed our pass mark (tenfold, with differences under 50% off and 85% right in sign). No transition metal's rate was checked, nor the slowing at low pressure. These rates aren't in the simulation.", "Rh(acac)(cod)": {"fastest_at_400_°C": "Rh(acac)(cod) → Rh(CH3)(cod) + CH3C(O)CHCO", "doubts": ["A cyclic diene can pass its hydrogens to the metal and on to another ligand, or lose them as H2, in several steps, which the total lacks."], "log10 of a ceiling on the calculated channels' forward rate per second at 200, 300 and 400 °C": {"ωB97M-V": [-12.1, -6.2, -2.0], "PBE0-D3(BJ)": [-12.2, -6.2, -2.1], "r²SCAN-D4": [-12.0, -6.1, -1.9], "ωB97M(2)": [-13.1, -7.0, -2.7], "CCSD(T)": [-12.6, -6.6, -2.4]}}, "H2O": {"fastest_at_400_°C": "H2O → OH + H", "log10 of a ceiling on the calculated channels' forward rate per second at 200, 300 and 400 °C": {"ωB97M-V": [-45.4, -36.0, -29.4], "PBE0-D3(BJ)": [-44.1, -35.0, -28.5], "r²SCAN-D4": [-44.1, -34.9, -28.5], "ωB97M(2)": [-45.7, -36.3, -29.6], "CCSD(T)": [-45.7, -36.3, -29.6]}}}}, "simulated_growth": {"about": "Simulated every 25 °C. Growth is the metal's atoms a nm² in the last cycle, and counts from 0.15. It's unlimited, as in chemical vapour deposition, if it's over 30 or if a dose of the precursor by itself still deposits over a quarter as much after 200 to 1,900 s of it, on the shared steps, which lack any traps or routes that this cycle's add. That deposit may then still be changing, by tenfold or more. What one reactant deposits otherwise is named at about that share, and etching is a net loss of the metal. Such rates assume an endless supply of gas. Self-limited growth needn't be saturated, since the cycle may clear the residues that stop a reactant by itself. A window is where growth is self-limited, the metal's share of the deposit is within 9 at.% of the film's, the precursor doesn't go on depositing with its residues, and no foreign solid is named. One is named only if it's favoured at the end of every dose (in unlimited growth, of the precursor's), among the elements and the incomplete set of compounds, nearly all binary, that were calculated. The face also has to hold over one atom a nm² of each of its foreign elements, even if only in whole ligands, so a solid may be favoured within a window too. Of several, the one that gains most for each of its atoms is named, though another may be more stable. Where the cycles swing, and no solid passes that test in all of them, one that passes it in over half of them is named. All four functionals put every checked deposition from a halide, a carbonyl or RuO4 too far uphill, by about half of its enthalpy's mean size, so a lack of growth, or etching, may be false even where they agree.", "doubt": "The precursor's carbon has no sink in the model's main runs, so any that stays shuts the face, and limits the growth by assumption. A lack of deposition by the precursor alone, or a window's upper end, is therefore no sign that it's stable. In the other limit, if its carbon can also become graphite with no barrier, which may be too easy, the precursor alone first goes on depositing at 275 °C in rev-vdW-DF2. Only bare C atoms and chains become graphite, so any other fragments can jam the face, and delay that by over 100 K. Near or below the simulated amounts of O*, DFT's layers rebuild the face or react, so their saturation is unsure, and a real face may go on reacting. Whether rev-vdW-DF2 has a window rests on which adsorbates are assumed to crowd each other.", "rev-vdW-DF2": {"outcomes": {"50 to 175 °C": "no growth of Rh, with solid C favoured", "200 to 225 °C": "no growth of Rh", "250 to 650 °C": "self-limited growth"}, "°C": [100, 150, 200, 250, 300, 350, 400], "Rh in a cycle": [0, 0.006, 0.01, 0.45, 1.2, 1.1, 1.1], "Rh from the precursor alone, with no sink for its carbon": [0, 0, 0, 0, 0, 0, 0], "Rh from the precursor alone, if its residues can form solids, and its carbon graphite, with no barrier": [0, 0.0052, 0, 0.043, 2.4, 7.3, 62], "C left in broken ligands by its first dose": [18, 17, 14, 14, 13, 12, 11], "at_225_°C_where_the_cycles_give_no_growth": {"left_on_each_nm2": {"O*": 7.7, "CCCHCHCHCC*": 1.5, "C*": 1.0, "CCHCHC*": 0.97}, "most_limiting_step": "C* + O* → CO*, in the dose and purge of H2O. Its barrier on the bare face is 1.76 eV. Made ten times faster both ways, it raises the growth a few cycles later from 0.097 to 0.26, the most of 38 tried that pile up no residue. Over the last 20 of 200 more cycles the mean growth is 0.26 with that haste, and 0.097 without."}}, "r²SCAN+rVV10": {"outcomes": {"50 to 175 °C": "no growth of Rh, with solid C favoured", "200 °C": "no growth of Rh", "225 °C": "no growth of Rh, with solid C favoured", "250 °C": "no growth of Rh", "275 to 650 °C": "self-limited growth"}, "°C": [100, 150, 200, 250, 300, 350, 400], "Rh in a cycle": [0, 0, 0.0056, 0.028, 0.58, 1.4, 1.3], "Rh from the precursor alone, with no sink for its carbon": [0, 0, 0, 0, 0, 0, 0], "Rh from the precursor alone, if its residues can form solids, and its carbon graphite, with no barrier": [0, 0, 0, 0, 0.099, 2.2, 7.6], "C left in broken ligands by its first dose": [18, 20, 19, 16, 16, 15, 14], "at_250_°C_where_the_cycles_give_no_growth": {"left_on_each_nm2": {"O*": 7.8, "CCCHCHCHCC*": 2.3, "C*": 0.46, "CCHCHC*": 0.092}, "most_limiting_step": "C* + O* → CO*, in the dose and purge of H2O. Its barrier on the bare face is 1.95 eV. Made ten times faster both ways, it raises the growth a few cycles later from 0.028 to 0.059, the most of 37 tried that pile up no residue. Over the last 20 of 200 more cycles the mean growth is 0.057 with that haste, and 0.028 without."}}, "optB88-vdW": {"outcomes": {"50 to 175 °C": "no growth of Rh, with solid C favoured", "200 °C": "no growth of Rh", "225 to 650 °C": "self-limited growth"}, "°C": [100, 150, 200, 250, 300, 350, 400], "Rh in a cycle": [0.0093, 0, 0.035, 0.76, 1.4, 1.4, 1.4], "Rh from the precursor alone, with no sink for its carbon": [0, 0, 0, 0, 0, 0, 0], "Rh from the precursor alone, if its residues can form solids, and its carbon graphite, with no barrier": [0.0051, 0.0061, 0, 0, 2.8, 6.3, 43], "C left in broken ligands by its first dose": [19, 21, 16, 16, 16, 15, 15], "at_200_°C_where_the_cycles_give_no_growth": {"left_on_each_nm2": {"O*": 7.8, "CCHCHC*": 2.5, "CCCHCHCHCC*": 0.96, "C*": 0.22}, "most_limiting_step": "CCHCHC* → CHCHC* + C*, in the dose and purge of H2O. Its barrier on the bare face is 1.35 eV. Made ten times faster both ways, it raises the growth a few cycles later from 0.035 to 0.12, the most of 45 tried that pile up no residue. Over the last 20 of 200 more cycles the mean growth is 0.07 with that haste, and 0.035 without."}}, "RPBE": {"outcomes": {"50 to 125 °C": "no growth of Rh", "150 °C": "no growth of Rh, with solid C favoured", "175 to 650 °C": "no growth of Rh"}, "°C": [100, 150, 200, 250, 300, 350, 400], "Rh in a cycle": [0, 0, 0, 0.0085, 0.023, 0.026, 0.028], "Rh from the precursor alone, with no sink for its carbon": [0, 0, 0, 0, 0, 0, 0], "Rh from the precursor alone, if its residues can form solids, and its carbon graphite, with no barrier": [0, 0, 0, 0, 0, 0, 0], "C left in broken ligands by its first dose": [0.38, 0.33, 0.29, 0.26, 0.26, 0.27, 0.28], "at_400_°C_where_the_cycles_give_no_growth": {"left_on_each_nm2": {"O*": 7.8}, "most_limiting_step": "Rh(acac)(cod)(g) → Rh(acac)(cod)*, in the dose and purge of Rh(acac)(cod). Its barrier on the bare face is 0.02 eV. Made ten times faster both ways, it raises the growth a few cycles later from 0.028 to 0.052, the most of 44 tried that pile up no residue. Over the last 20 of 200 more cycles the mean growth is 0.052 with that haste, and 0.028 without."}}, "rev-vdW-DF2, if every adsorbate crowds every other": {"50 to 375 °C": "no growth of Rh, with solid C favoured", "400 to 475 °C": "no growth of Rh", "500 °C": "no growth of Rh, with solid C favoured", "525 to 550 °C": "self-limited growth, with solid C favoured", "575 to 650 °C": "self-limited growth"}}, "one_simulated_cycle": {"about": "Cycle 4 of rev-vdW-DF2's simulation at 325 °C, on each nm². Only the largest amounts are given.", "doses": [{"dose": "Rh(acac)(cod)", "gases_given_off_less_taken_up": {"H2O(g)": 6.0, "H2(g)": 3.9, "CO2(g)": 2.2, "Rh(acac)(cod)(g)": -1.2, "CO(g)": 0.36}, "left_after_its_purge": {"C*": 5.6, "CCCHCHCC*": 0.9, "CCCHCHCHCC*": 0.21}}, {"dose": "H2O", "gases_given_off_less_taken_up": {"H2(g)": 36, "H2O(g)": -34, "CO2(g)": 13, "CO(g)": 0.0082}, "left_after_its_purge": {"O*": 8.4}}]}, "simulated_window_up_to_400_°C": {"rev-vdW-DF2": "250 to 400 °C", "r²SCAN+rVV10": "275 to 400 °C", "optB88-vdW": "225 to 400 °C", "RPBE": "none", "agreement": "The functionals disagree on whether there is one.", "rev-vdW-DF2, if every adsorbate crowds every other": "none", "what the precursor's own deposition leaves of each window if its carbon can also become graphite with no barrier": {"rev-vdW-DF2": "250 °C", "r²SCAN+rVV10": "275 to 300 °C", "optB88-vdW": "225 to 250 °C"}, "caveat": "Within rev-vdW-DF2's window, a long dose of the precursor by itself favours solid C. It might go on decomposing on that solid, which the model can't show, so a real window may end far lower.", "solids_within_a_cycle": "At 325 °C rev-vdW-DF2 favours solid C after Rh(acac)(cod), by 0.65 eV an atom. The model keeps such atoms on top, for another dose to remove, so a real film may be less pure, or that solid."}}